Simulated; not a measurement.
{"formula": "Ca2RhIn", "space_group": "Cm", "property": "relaxed structure and formation energy", "method": {"name": "r²SCAN+rVV10", "program": "dft"}, "notes": ["The hull is built from a list of measured and predicted phases of these elements, in the same method. Most of those were relaxed by a learned potential and then loosely by DFT, which in a few left the potential's cell as it was.", "In our tests the cohesive energies of 22 transition metals missed by 0.4 eV per atom on average, and a compound carries its elements' errors in proportion.", "The states at the Fermi level are averaged over about 0.1 eV.", "A label such as Ca1 counts that element's sites, in the structure's order.", "The formation energy is relative to fcc Ca, fcc Rh and fcc In.", "Our list of phases has no other structure of this formula, so none was compared."], "caution": "Some of these results are doubtful; see the notes after them.", "structure": {"cell": {"a": 8.992, "b": 4.189, "c": 6.2, "beta": 115.72}, "sites": [["Ca", "2a", 0, 0, 0], ["Ca", "2a", 0.1786, 0, 0.609], ["Rh", "2a", 0.4682, 0, 0.2935], ["In", "2a", 0.7811, 0, 0.304]], "relaxed_in": "r²SCAN+rVV10", "before_relaxation": {"source": "a guess, made by putting other elements into a known structure and scaling its cell", "space_group": "Cm", "cell": {"a": 8.076, "b": 4.005, "c": 8.119, "beta": 106.84}, "sites": [["Ca", "2a", 0, 0, 0], ["Ca", "2a", 0.1494, 0, 0.5164], ["Rh", "2a", 0.4575, 0, 0.2571], ["In", "2a", 0.7681, 0, 0.2584]]}}, "values": {"formation_energy_eV_per_atom": -0.363, "energy_above_hull_meV_per_atom": 154, "cohesive_energy_eV_per_atom": 3.59, "band_gap_eV": 0.0, "states_at_fermi_level_per_eV_per_atom": 0.59, "unenhanced_sommerfeld_coefficient_mJ_per_K2_per_mol_of_atoms": 1.4, "density_g_per_cm3": 4.7, "volume_Å3_per_atom": 26.3, "magnetic_order": "none", "dimensions_of_bonding": 3, "is_polar": true, "nearest_neighbours_Å": {"Rh–In": 2.7, "Ca–Rh": 2.87}, "neighbours": {"Ca1": "2 Rh at 2.87 Å (94° apart), 3 In (2 at 3.19 and 1 at 3.26 Å) and 4 Ca (1 at 3.40, 1 at 3.44 and 2 at 3.54 Å)", "Ca2": "2 Rh at 2.93 Å, 3 In (2 at 3.21 and 1 at 3.24 Å) and 4 Ca (1 at 3.40, 1 at 3.44 and 2 at 3.54 Å)", "Rh": "3 In (2 at 2.70 and 1 at 2.79 Å) and 4 Ca (2 at 2.87 and 2 at 2.93 Å)", "In": "3 Rh (2 at 2.70 and 1 at 2.79 Å) and 6 Ca at 3.19 to 3.26 Å"}, "lowest_mixture_of_other_formulas": [{"formula": "Ca2Rh2In", "space_group": "Immm", "share_of_atoms": 0.625, "formation_energy_eV_per_atom": -0.548, "structure_is_from": "OQMD"}, {"formula": "Ca8In3", "space_group": "P-1", "share_of_atoms": 0.275, "formation_energy_eV_per_atom": -0.42, "structure_is_from": "the Materials Project"}, {"formula": "CaIn", "space_group": "I4/mmm", "share_of_atoms": 0.1, "formation_energy_eV_per_atom": -0.589, "structure_is_from": "the Materials Project"}], "energy_above_that_mixture_meV_per_atom": 154}, "notes_on_the_results": {"notes": ["DFT reaches this structure both by itself and after a learned potential has taken the relaxation's first steps. No distortion of lower symmetry was looked for, except any that an order of spins or orbitals brings, so the crystal may be unstable against one.", "The crystal's relaxation moved far from the starting structure.", "The crystal's strongest bonds, judged by their lengths, formed layers before its relaxation, and now form a three-dimensional network. A bond that joins them, Ca–Ca, has shortened from 4.43 to 3.44 Å.", "No lower state came from starting with parallel or opposed spins."], "on_the_method": {"known_error": "On compounds with a large volume per atom in our tests, it missed measured formation enthalpies by 0.06 eV per atom and volumes by 1.7% on average. Its competing phases and elements may have used any of our builds. Put on one zero, their energies agreed within 0.13 meV per atom in nine of ten, but about one magnetic run in fifty ended in another state."}}, "run_times": {"relaxation_and_ground_state": ["The learned potential PET-MAD, first guess at the structure, which DFT may not use (4 atoms): 11 s on 4 vCPUs (AMD EPYC).", "r²SCAN+rVV10 single point, 6 runs (4 atoms): from 8 s (300 k-points, light settings) to 18 s (72 k-points, spin-polarised) on 4 vCPUs (AMD EPYC), summing to 84 s.", "r²SCAN+rVV10 single point, 5 runs (8 atoms, spin-polarised, light settings): from 8 s (150 k-points) to 14 s (180 k-points) on 16 vCPUs (AMD EPYC), summing to 53 s.", "r²SCAN+rVV10 relaxation, 3 runs (4 atoms): from 18 s (400 k-points, 8 steps) to 51 s (2,304 k-points, 6 steps) on 16 vCPUs (AMD EPYC), summing to 91 s.", "r²SCAN+rVV10 relaxation, 2 runs (4 atoms): 10 s (162 k-points, 2 steps) and 22 s (128 k-points, 10 steps) on 4 vCPUs (AMD EPYC).", "r²SCAN+rVV10 single point with band energies (4 atoms, 480 k-points, bands at 516 k-points): 13 s on 16 vCPUs (AMD EPYC).", "Together these used 50 vCPU-minutes."]}}